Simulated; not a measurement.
{"material": "amorphous B₅₉Si₄₁ oxide", "nominal_atomic_percent": {"B": 21.81, "O": 63.03, "Si": 15.16}, "how_its_cells_were_made": "The learned potential PET-MAD-S 1.6 cooled 6 melts of about 100 atoms (starting temperature 4100 to 4500 K) at 110 to 120 K/ps, with its pressure corrected to DFT's, to 45% of their starting temperature, and then to 300 K in a few ps. VASP, in r²SCAN+rVV10 without spin, then relaxed each glass's atoms and volume at 0 K. Springs kept the hot anions from pairing. So fast a quench leaves more disorder than a real glass has, and the composition may really crystallise or unmix.", "cell": "Number 6 of 6. One cell's values scatter about the glass's.", "atoms_in_the_cell": {"B": 22, "O": 63, "Si": 15}, "structure": {"method": "A learned potential's quench, last relaxed in r²SCAN+rVV10 by our DFT code.", "cubic_cell_side_angstrom": 11.393, "positions_angstrom": {"B": [[4.89, 0.4, 1.27], [7.64, 1.66, 5.4], [11.23, 4.27, 1.55], [9.18, 0.32, 9.79], [4.16, 9.69, 2.26], [8.77, 7.97, 8.44], [1.21, 8.73, 10.66], [3.83, 5.17, 1.52], [0.88, 7.01, 5.67], [0.49, 4.14, 3.84], [8.47, 3.23, 7.35], [4.21, 4.26, 6.69], [9.57, 8.37, 2.06], [7.58, 6.35, 9.79], [5.33, 6.03, 3.04], [4.57, 11.36, 7.68], [2.06, 3.79, 2.12], [10.22, 7.13, 4.05], [3.18, 1.21, 9.25], [1.62, 2.99, 8.55], [5.09, 1.78, 10.65], [3.34, 4.53, 8.96]], "O": [[11.0, 4.6, 2.87], [0.16, 9.55, 7.73], [0.69, 3.32, 7.63], [8.06, 3.39, 11.22], [1.9, 8.45, 0.4], [2.04, 1.68, 8.66], [2.01, 6.86, 4.92], [4.79, 3.43, 5.78], [2.15, 4.01, 9.31], [10.32, 4.5, 0.57], [3.74, 1.81, 10.33], [0.15, 4.13, 5.16], [9.61, 11.09, 8.64], [4.32, 1.15, 2.26], [4.97, 10.17, 7.15], [0.96, 7.12, 7.05], [10.98, 11.05, 4.16], [2.7, 9.03, 7.5], [4.8, 10.42, 1.28], [4.06, 3.86, 7.98], [3.73, 10.29, 3.42], [8.65, 1.05, 4.72], [3.38, 3.91, 1.76], [3.91, 8.38, 2.05], [1.77, 3.8, 3.46], [2.96, 6.13, 1.07], [4.92, 7.78, 8.34], [3.74, 0.04, 8.76], [5.02, 1.15, 7.15], [0.17, 11.28, 1.44], [5.14, 5.51, 1.79], [7.98, 3.58, 8.58], [7.78, 2.34, 6.58], [4.33, 7.95, 5.78], [1.06, 3.75, 1.19], [9.86, 9.31, 1.13], [7.9, 6.97, 8.6], [1.41, 8.01, 9.52], [6.54, 6.45, 3.48], [10.84, 1.83, 3.26], [8.95, 8.77, 7.31], [8.34, 7.76, 1.98], [4.32, 7.8, 10.89], [9.71, 0.04, 11.01], [8.2, 1.23, 9.66], [0.32, 9.77, 10.67], [11.04, 7.03, 5.12], [6.39, 1.52, 4.89], [6.26, 6.21, 10.09], [8.11, 5.14, 1.8], [3.79, 1.16, 4.87], [10.48, 8.04, 3.04], [9.08, 6.36, 4.03], [10.88, 1.7, 5.96], [5.56, 1.01, 0.26], [8.55, 5.89, 10.63], [3.72, 5.49, 6.36], [3.78, 5.67, 9.54], [4.23, 6.11, 3.85], [9.63, 3.81, 6.92], [5.94, 2.54, 9.9], [1.88, 0.75, 3.16], [9.64, 8.47, 9.42]], "Si": [[7.55, 2.68, 9.86], [10.04, 9.59, 8.26], [3.59, 6.62, 5.22], [1.3, 8.41, 7.95], [4.84, 6.87, 9.67], [8.01, 6.4, 2.81], [4.25, 8.71, 7.21], [5.01, 1.83, 5.69], [11.05, 3.25, 6.41], [8.74, 4.75, 0.37], [10.71, 10.42, 0.37], [0.33, 0.47, 2.91], [10.25, 1.07, 4.62], [3.29, 7.67, 0.73], [3.44, 0.5, 3.46]]}}, "density": {"method": "The volume that VASP's r²SCAN+rVV10 gave after the learned potential's quench.", "known_error": "It was 4% from the measured density (root mean square) in 45 oxide glasses and dense films.", "g_per_cm3": 1.87}, "thermal_conductivity": {"method": "Calculated by the harmonic theory of Allen and Feldman, in r²SCAN+rVV10 without spin, by our plane-wave PAW DFT code. That relaxed the cell's atoms again at its volume, to 0.003 eV/Å, and found its force constants by perturbation theory, at 500 eV and Γ. They were interpolated to 4×4×4 wavevectors, with the long-ranged forces of the Born charges. A mode's diffusivity sums its couplings to the others by the heat flux, and we gave that sum's delta function a Gaussian's standard deviation of 1.9 meV, which is four spacings of the lower half of the modes. The modes have Bose–Einstein statistics, and the structure is frozen at every temperature. Anharmonicity, the long free paths of sound waves, any electrons' heat and a film's interfaces are left out.", "known_error": "It usually reads low, and it failed its check on films. For about 55 bulk oxide glasses at room temperature, it gave a median 0.8 of the measured value, and 0.65 to 1.1 for eight in ten. About a quarter of those were measured as diffusivities, which we multiplied by our own heat capacities. For 19 oxide and nitride films the median was 0.8 too, but that range was 0.5 to 1.6, and it predicted the changes between one laboratory's films no better than assuming none. In–Zn and In–Ga–Zn oxides read 0.45 to 0.75, and no oxide of Hf or Zr could be checked. Other temperatures are nearly unchecked, and the cold values can be much lower still, as Si₃N₄'s was at 100 K.", "cautions": ["Some of these results are doubtful; see the notes after them."], "at_300_k_w_per_m_k": 0.577, "along_x_y_and_z_at_300_k_w_per_m_k": [0.648, 0.509, 0.574], "by_temperature_w_per_m_k": {"100 K": 0.289, "150 K": 0.387, "200 K": 0.465, "250 K": 0.527, "300 K": 0.577, "400 K": 0.654, "500 K": 0.71, "600 K": 0.75}, "notes_on_the_results": {"cautions": ["In this cell, some interpolated modes away from Γ are imaginary, and are left out."]}}, "dielectric_response": {"method": "Perturbation theory in r²SCAN+rVV10 by our DFT code, on a shifted 2×2×2 mesh, with the ions' part from the harmonic modes at Γ. One soft mode can dominate that part in a cell.", "known_error": "These weren't themselves checked against measurements. In 356 oxide cells both constants were a median 2% above those of a method in VASP, whose static constant erred by about 25% against measured oxides. That one was 1.6 to 1.8 times too high for five of nine films with much La or Zr, and only 0.4 to 0.6 of the four highest measured constants, those of Nb₂O₅, SrTa₂O₆, LaLuO₃ and a bismuth borate.", "electronic_dielectric_constant": 2.04, "static_dielectric_constant": 3.23, "mean_born_charges_e": {"B": 2.17, "O": -1.52, "Si": 3.2}}, "run_times": ["r²SCAN+rVV10 relaxation, perturbation theory with a field and Allen–Feldman sums in our DFT code (100 atoms): 542 s on 16 vCPUs (AMD EPYC)."]}